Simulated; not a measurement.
{"formula": "Mn2Rh9Ir", "space_group": "P4/mmm", "property": "orbital make-up of the electronic states", "method": {"name": "r²SCAN, with Löwdin's projections of the states", "program": "our DFT code", "known_error": "In our tests on 61 crystals, our DFT code and VASP agreed within 0.05 eV on a centre and 1 point on a share nine times in ten, but another choice of orbitals often changes a share by 10 to 60% of itself, and typically moves a centre by 0.1 eV, or by 0.3 for an early metal's d and 0.7 for a metal's p."}, "notes": ["Our DFT code projects the states on free atoms' orbitals, made orthogonal by Löwdin's method, and our own script averages over energy, so counts and shares are approximate.", "A shell's centre is the mean energy of the middle 80% of its filled states, over all its element's atoms, and its marks are the means around their 10% and 90% points. Its count includes its share of the bonds, so a formally empty shell has one too.", "Energies are from the Fermi level, and states are counted down to −12 eV. A shell may have gaps between its marks, so its centre is a mean and needn't be a level. Weight in a distant band can pull a mark far out, and the centre too.", "Densities of states are of both spins, and are converged to about 5%, except beside narrow peaks and in dips. Those at the Fermi level are averaged over about 0.1 eV, so beside a steep edge they take in its tail.", "The rest of the states lies in shells that aren't named, such as most elements' outer s, or in no orbital, as between the atoms. Most metals' empty p shells aren't projected on, so their neighbours' counts and shares take in part of that weight.", "These states are calculated without spin–orbit coupling, which would split Ir 5d.", "The remaining notes are on the crystal's structure and ground state.", "r²SCAN can give a metal moments that are too large, or that the real one lacks, and can choose the wrong order."], "structure": {"cell": {"a": 3.797, "c": 11.456}, "sites": [["Mn", "2g", 0, 0, 0.3352], ["Rh", "1c", 0.5, 0.5, 0], ["Rh", "2e", 0, 0.5, 0.5], ["Rh", "2h", 0.5, 0.5, 0.3332], ["Rh", "4i", 0, 0.5, 0.165], ["Ir", "1a", 0, 0, 0]], "relaxed_in": "r²SCAN", "starting_structure": "a calculated one from the Alexandria database"}, "values": {"filled_shells": {"Mn 3d": {"electrons_per_atom": 5.5, "centre_eV": -2.83, "lower_mark_eV": -4.9, "upper_mark_eV": -0.8}, "Rh 4d": {"electrons_per_atom": 8.2, "centre_eV": -2.96, "lower_mark_eV": -5.4, "upper_mark_eV": -0.7}, "Ir 5d": {"electrons_per_atom": 7.8, "centre_eV": -3.75, "lower_mark_eV": -6.0, "upper_mark_eV": -0.8}}, "states_at_the_fermi_level_per_eV_per_atom": 1.0, "mean_states_per_eV_per_atom_in_ranges_from_the_fermi_level": {"−1.5 to 0 eV": 1.32, "−0.3 to 0 eV": 1.02, "0 to 0.3 eV": 1.02, "0 to 1.5 eV": 0.87}, "shares_at_the_fermi_level_percent": {"Rh 4d": 76, "Ir 5d": 8, "Mn 3d": 8, "the rest": 8}, "states_at_the_fermi_level_per_eV_per_atom_of_its_element": {"Mn 3d": 0.48, "Rh 4d": 1.02, "Ir 5d": 1.02}}, "ground_state": {"method": "r²SCAN", "program": "our DFT code", "energy_above_hull_meV_per_atom": 14, "magnetic_order": "antiferromagnetic"}, "notes_on_the_results": {"notes": ["Within 1.5 eV of the Fermi level the density of states, per eV and atom and averaged over about 0.1 eV, is highest (1.68) at −1.30 eV. Within 1.5 eV of the Fermi level it is lowest (0.42) at the upper end of that range."]}, "run_times": {"this_property": ["Our DFT code, r²SCAN single point with density of states (12 atoms, 243 k-points, 1,734-point k-mesh for the density of states, spin-polarised): 86 s on 16 vCPUs (AMD EPYC)."]}}